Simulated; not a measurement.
{"formula": "C24H20Cd2Cl2N12O2", "space_group": "P-1", "property": "band gap", "method": {"name": "HSE06, without phonons or spin–orbit coupling, but for the values that name the coupling", "program": "dft", "known_error": "In our tests on 150 semiconductors to which it gave 1 to 4 eV, HSE06 missed the measured gap by 0.3 eV on average, and was up to about 1 eV too narrow in ionic ones."}, "notes": ["Coordinates of k are in the reciprocal axes of the conventional cell.", "The remaining notes are on the crystal's structure and ground state.", "r²SCAN makes azides too stable beside N₂. So an azide can seem stable though the real one would release energy by giving off N₂."], "structure": {"cell": {"a": 8.374, "b": 8.819, "c": 9.984, "alpha": 72.62, "beta": 87.12, "gamma": 82.94}, "sites": [["Cd", "2i", 0.1393, 0.3292, 0.0917], ["C", "2i", 0.0555, 0.9685, 0.8786], ["C", "2i", 0.1062, 0.731, 0.6359], ["C", "2i", 0.1021, 0.926, 0.7481], ["C", "2i", 0.1415, 0.0538, 0.9439], ["C", "2i", 0.1794, 0.0248, 0.6348], ["C", "2i", 0.1929, 0.8181, 0.5228], ["C", "2i", 0.2264, 0.9688, 0.521], ["C", "2i", 0.296, 0.1194, 0.8951], ["C", "2i", 0.4208, 0.0384, 0.8376], ["C", "2i", 0.4277, 0.7407, 0.1886], ["C", "2i", 0.4389, 0.8905, 0.2036], ["C", "2i", 0.4447, 0.3291, 0.8748], ["O", "2i", 0.3423, 0.4299, 0.5203], ["N", "2i", 0.0412, 0.6758, 0.2884], ["N", "2i", 0.0499, 0.6286, 0.1918], ["N", "2i", 0.0588, 0.5845, 0.0891], ["N", "2i", 0.061, 0.7839, 0.7455], ["N", "2i", 0.0817, 0.0824, 0.0614], ["N", "2i", 0.3109, 0.2597, 0.9177], ["H", "2i", 0.0725, 0.6155, 0.6378], ["H", "2i", 0.2008, 0.1436, 0.6342], ["H", "2i", 0.2273, 0.7669, 0.4384], ["H", "2i", 0.2877, 0.0451, 0.4328], ["H", "2i", 0.3337, 0.3954, 0.4374], ["H", "2i", 0.3225, 0.6788, 0.2238], ["H", "2i", 0.3391, 0.9539, 0.2453], ["H", "2i", 0.4117, 0.9211, 0.8272], ["H", "2i", 0.4533, 0.3967, 0.5466], ["H", "2i", 0.4504, 0.4442, 0.8919], ["Cl", "2i", 0.3752, 0.2988, 0.2481]], "relaxed_in": "r²SCAN+rVV10", "starting_structure": "a measured one from the Crystallography Open Database"}, "values": {"band_gap_eV": 2.8, "gap_type": "direct", "valence_top_at": "zone-boundary point k = (0.5, 0, 0)", "conduction_bottom_at": "zone-boundary point k = (0.5, 0, 0)", "least_direct_gap_eV": 2.8, "band_gap_with_spin_orbit_eV": 2.8}, "ground_state": {"method": "r²SCAN+rVV10", "program": "dft", "energy_above_hull_meV_per_atom": 258, "band_gap_eV": 1.98, "magnetic_order": "none"}, "notes_on_the_results": {"notes": ["The valence bands are as high at the zone-boundary point k = (0.5, 0, 0.5), to within 0.01 eV.", "Spin–orbit coupling doesn't change the gap in r²SCAN on this structure, and so is taken not to change HSE06's.", "The remaining notes are on the crystal's structure and ground state.", "Its volume ends 7% smaller than in the measured structure from which it began. The calculation leaves out thermal and zero-point expansion."]}, "run_times": {"this_property": ["HSE06 single point with band energies (62 atoms, 18 k-points, bands at 8 k-points): 71 s on 32 vCPUs (AMD EPYC).", "r²SCAN single point, 2 runs (62 atoms): 12 s (18 k-points) and 26 s (72 k-points) on 16 vCPUs (AMD EPYC).", "r²SCAN single point with band energies, 2 runs (62 atoms, 18 k-points): 29 s (bands at 49 k-points) and 38 s (bands at 70 k-points) on 16 vCPUs (AMD EPYC).", "r²SCAN+SOC single point with band energies (62 atoms, 18 k-points, with a search for the band edges over many further k-points): 40 s on 16 vCPUs (AMD EPYC).", "Together these used 77 vCPU-minutes.", "Of these, the runs added for a study of the band edges with spin–orbit coupling (methods run: r²SCAN, r²SCAN+SOC) used 39 vCPU-minutes.", "A calculation may also rest on runs that weren't added for it."]}}